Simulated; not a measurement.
{"formula": "C10H7Br5O", "space_group": "P-1", "property": "electric field gradients and quadrupole couplings", "method": {"name": "r²SCAN+rVV10", "program": "dft", "known_error": "In our tests on 74 crystals, 83 quadrupole couplings of various elements lay typically 10% from the measured ones, and within 25% four times in five, though small ones can be far off."}, "notes": ["The gradients are for atoms at rest. Vzz is the tensor's principal value of largest size. A coupling is the size of eQVzz/h, for the isotope's tabulated quadrupole moment Q (Stone, IAEA, INDC(NDS)-0833, 2021). A site's number counts its element's sites in the structure's order.", "Our tests had no ²H. Where water or a CH₃, NH₃ or NH₄ group turns, a measured coupling is an average, and can be far smaller.", "The remaining notes are on the crystal's structure and ground state.", "In a crystal of molecules, the gap in r²SCAN+rVV10 was typically 35 to 45% narrower than by G₀W₀ in our tests."], "caution": "Some of these results are doubtful; see the notes after them.", "structure": {"cell": {"a": 8.777, "b": 8.824, "c": 9.39, "alpha": 100.26, "beta": 110.13, "gamma": 100.23}, "sites": [["C", "2i", 0.0506, 0.0876, 0.2995], ["C", "2i", 0.0516, 0.2251, 0.6914], ["C", "2i", 0.1112, 0.8339, 0.3185], ["C", "2i", 0.1299, 0.2465, 0.2878], ["C", "2i", 0.1113, 0.9717, 0.7112], ["C", "2i", 0.1614, 0.9901, 0.3133], ["C", "2i", 0.1649, 0.1292, 0.7078], ["C", "2i", 0.3159, 0.249, 0.3538], ["C", "2i", 0.3235, 0.0762, 0.3107], ["C", "2i", 0.439, 0.258, 0.8813], ["H", "2i", 0.0999, 0.3487, 0.3452], ["H", "2i", 0.3225, 0.0417, 0.1921], ["H", "2i", 0.3619, 0.2936, 0.4812], ["H", "2i", 0.4351, 0.0539, 0.3921], ["H", "2i", 0.4381, 0.6989, 0.1211], ["H", "2i", 0.3996, 0.356, 0.935], ["H", "2i", 0.4428, 0.1675, 0.9473], ["O", "2i", 0.3239, 0.189, 0.7198], ["Br", "2i", 0.0434, 0.2482, 0.0625], ["Br", "2i", 0.1283, 0.4372, 0.6886], ["Br", "2i", 0.2591, 0.7016, 0.3265], ["Br", "2i", 0.2642, 0.8434, 0.7336], ["Br", "2i", 0.4634, 0.3948, 0.2942]], "relaxed_in": "r²SCAN+rVV10", "starting_structure": "a measured one from the Crystallography Open Database"}, "values": {"sites": {"C1": {"Vzz_1e21_V_per_m2": 1.77, "asymmetry": 0.52}, "C2": {"Vzz_1e21_V_per_m2": 2.47, "asymmetry": 0.93}, "C3": {"Vzz_1e21_V_per_m2": -2.47, "asymmetry": 0.95}, "C4": {"Vzz_1e21_V_per_m2": 3.87, "asymmetry": 0.45}, "C5": {"Vzz_1e21_V_per_m2": -2.73, "asymmetry": 0.92}, "C6": {"Vzz_1e21_V_per_m2": 2.17, "asymmetry": 0.21}, "C7": {"Vzz_1e21_V_per_m2": -2.12, "asymmetry": 0.6}, "C8": {"Vzz_1e21_V_per_m2": 3.95, "asymmetry": 0.4}, "C9": {"Vzz_1e21_V_per_m2": 1.14, "asymmetry": 0.81}, "C10": {"Vzz_1e21_V_per_m2": 4.96, "asymmetry": 0.07}, "H1": {"Vzz_1e21_V_per_m2": 2.72, "asymmetry": 0.02, "isotope": "2H", "quadrupole_coupling_size_MHz": 0.188, "highest_NQR_line_MHz": 0.142}, "H2": {"Vzz_1e21_V_per_m2": 2.67, "asymmetry": 0.03, "isotope": "2H", "quadrupole_coupling_size_MHz": 0.185, "highest_NQR_line_MHz": 0.14}, "H3": {"Vzz_1e21_V_per_m2": 2.62, "asymmetry": 0.02, "isotope": "2H", "quadrupole_coupling_size_MHz": 0.181, "highest_NQR_line_MHz": 0.137}, "H4": {"Vzz_1e21_V_per_m2": 2.77, "asymmetry": 0.02, "isotope": "2H", "quadrupole_coupling_size_MHz": 0.192, "highest_NQR_line_MHz": 0.145}, "H5": {"Vzz_1e21_V_per_m2": 2.75, "asymmetry": 0.09, "isotope": "2H", "quadrupole_coupling_size_MHz": 0.19, "highest_NQR_line_MHz": 0.147}, "H6": {"Vzz_1e21_V_per_m2": 2.69, "asymmetry": 0.1, "isotope": "2H", "quadrupole_coupling_size_MHz": 0.186, "highest_NQR_line_MHz": 0.144}, "H7": {"Vzz_1e21_V_per_m2": 2.7, "asymmetry": 0.1, "isotope": "2H", "quadrupole_coupling_size_MHz": 0.187, "highest_NQR_line_MHz": 0.145}, "O": {"Vzz_1e21_V_per_m2": -20.4, "asymmetry": 0.81, "isotope": "17O", "quadrupole_coupling_size_MHz": 12.6, "highest_NQR_line_MHz": 3.45}, "Br1": {"Vzz_1e21_V_per_m2": 75.3, "asymmetry": 0.02, "Vzz_axis": "towards a neighbouring C", "isotope": "79Br", "quadrupole_coupling_size_MHz": 562, "highest_NQR_line_MHz": 281}, "Br2": {"Vzz_1e21_V_per_m2": 78.9, "asymmetry": 0.15, "Vzz_axis": "towards a neighbouring C", "isotope": "79Br", "quadrupole_coupling_size_MHz": 589, "highest_NQR_line_MHz": 295}, "Br3": {"Vzz_1e21_V_per_m2": 78.7, "asymmetry": 0.11, "Vzz_axis": "towards a neighbouring C", "isotope": "79Br", "quadrupole_coupling_size_MHz": 588, "highest_NQR_line_MHz": 294}, "Br4": {"Vzz_1e21_V_per_m2": 77.4, "asymmetry": 0.11, "Vzz_axis": "towards a neighbouring C", "isotope": "79Br", "quadrupole_coupling_size_MHz": 577, "highest_NQR_line_MHz": 289}, "Br5": {"Vzz_1e21_V_per_m2": 73.0, "asymmetry": 0.1, "Vzz_axis": "towards a neighbouring C", "isotope": "79Br", "quadrupole_coupling_size_MHz": 545, "highest_NQR_line_MHz": 273}}}, "ground_state": {"method": "r²SCAN+rVV10", "program": "dft", "energy_above_hull_meV_per_atom": 225, "magnetic_order": "none"}, "notes_on_the_results": {"notes": ["By Löwdin's projections, Br2's p orbital along the axis of Vzz holds 1.17 electrons, and the two across it 1.93 each on average; Br3's p orbital along the axis of Vzz holds 1.17 electrons, and the two across it 1.93 each on average; Br4's p orbital along the axis of Vzz holds 1.18 electrons, and the two across it 1.93 each on average. These counts move charge from anions to cations, so they compare only between sites with like neighbours, and to about 0.03 electron. In our tests such counts followed large changes of a gradient, but not always those of about 10%.", "Where the asymmetry is near 1, Vzz's sign and axis say little."]}, "run_times": {"this_property": ["r²SCAN+rVV10 single point with electric field gradients (46 atoms, 80 k-points): 24 s on 16 vCPUs (AMD EPYC).", "r²SCAN+rVV10 single point (46 atoms, 80 k-points): 35 s on 16 vCPUs (AMD EPYC).", "Together these used 16 vCPU-minutes."]}}